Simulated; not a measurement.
{"formula": "NbSe3", "space_group": "P2_1/m", "property": "the elastic constants, and the bulk, shear and Young's moduli", "method": {"name": "small strains, starting from the crystal as relaxed in LAK", "program": "VASP 6.6.1", "run_in": "LAK", "as_run": ["VASP strained the relaxed crystal, in LAK."], "by_quantity": ["bulk modulus: LAK, Hill's mean"], "in_general": "The cell is strained slightly along each independent direction, its atoms are relaxed, and the elastic constants are read from the stresses, in the ground state's own method and magnetic order. The moduli are Hill's means for a dense polycrystal at 0 K. They say how a perfect crystal gives at first, and nothing of when it yields or breaks. Our DFT code, VASP or ABINIT gives the forces and stresses, and our own scripts fit the constants to them. Outside our DFT code they also relax the atoms, and they correct VASP's stress for its cutoff."}, "notes": ["VASP strained the relaxed crystal, in LAK."], "caution": "Some of these results are doubtful; see the notes after them.", "values": {"bulk_modulus_in_GPa": 33, "shear_modulus_in_GPa": 18, "Young's_modulus_in_GPa": 46}, "structure": {"cell": {"a": 10.447, "b": 3.559, "c": 16.146, "beta": 108.47}, "sites": [["Nb", "2e", 0.0297, 0.25, 0.3839], ["Nb", "2e", 0.3414, 0.25, 0.0415], ["Nb", "2e", 0.386, 0.25, 0.7049], ["Se", "2e", 0.1212, 0.25, 0.5658], ["Se", "2e", 0.4159, 0.25, 0.2231], ["Se", "2e", 0.4601, 0.25, 0.9078], ["Se", "2e", 0.5862, 0.25, 0.4095], ["Se", "2e", 0.7666, 0.25, 0.5892], ["Se", "2e", 0.7772, 0.25, 0.2551], ["Se", "2e", 0.8216, 0.25, 0.068], ["Se", "2e", 0.8281, 0.25, 0.9239], ["Se", "2e", 0.9354, 0.25, 0.7313]], "relaxed_in": "LAK", "starting_structure": "a measured one from the Crystallography Open Database"}, "notes_on_the_results": {"notes": ["Elastic constants in GPa (atoms relaxed under strains of about 2%, x along a and y in the plane of a and b): C₁₁ = 38.1, C₁₂ = 13.6, C₁₃ = 17.9, C₂₂ = 143, C₂₃ = 18.1, C₃₃ = 52.5, C₄₄ = 26.7, C₅₅ = 15.1, C₆₆ = 11.1, C₁₅ = 0.6, C₂₅ = 4.2, C₃₅ = 8.0, C₄₆ = 9.9.", "A polycrystal, by Hill's mean: bulk modulus 32.6 GPa, shear modulus 18.2 GPa, Young's modulus 46.1 GPa, Poisson's ratio 0.26. The crystal is so anisotropic that the mean is only a rough guide, since Reuss's and Voigt's bounds put the shear modulus between 13.6 and 22.9 GPa.", "A strain moves atoms by up to 0.14 Å, so a constant may depend on the strain's size."]}, "run_times": {"this_calculation": ["The learned potential PET-OMat, finite-difference Hessian to precondition DFT's relaxation, 9 runs (24 atoms): 13 to 20 s each on 4 vCPUs (AMD EPYC), summing to 2.7 min.", "VASP, LAK relaxation in a fixed cell for the elastic constants, 9 runs (24 atoms, 300 k-points, spin-polarised): from 61 min (4 steps) to 6.1 h (7 steps) on 32 vCPUs (AMD EPYC), summing to 27 h.", "VASP, LAK single point for the elastic constants (24 atoms, 300 k-points, spin-polarised): 27 min on 32 vCPUs (AMD EPYC).", "Together these used 888 vCPU-hours."]}}